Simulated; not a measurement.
{"formula": "Mg5Sb3", "space_group": "Cm", "property": "relaxed structure and formation energy", "method": {"name": "r²SCAN+rVV10", "program": "dft"}, "notes": ["The values with spin–orbit coupling rest on a further run, with no atom moved. All the others leave it out.", "The hull is built from a list of measured and predicted phases of these elements, in the same method. Most of those were relaxed by a learned potential and then loosely by DFT, which in a few left the potential's cell as it was.", "A label such as Mg1 counts that element's sites, in the structure's order.", "The formation energy is relative to hcp Mg and rhombohedral Sb.", "Without spin–orbit coupling, a narrow gap in r²SCAN+rVV10 of a compound of Sb, Te, Hg or Tl can be too wide as well as too narrow."], "caution": "Some of these results are doubtful; see the notes after them.", "structure": {"cell": {"a": 8.202, "b": 13.638, "c": 8.81, "beta": 116.77}, "sites": [["Mg", "2a", 0.0401, 0, -0.1227], ["Mg", "2a", 0.5, 0, 1], ["Mg", "4b", 0.0097, 0.104, 0.5534], ["Mg", "4b", -0.0011, 0.3764, 0.4343], ["Mg", "4b", 0.1584, 0.2948, 0.811], ["Mg", "4b", 0.5526, 0.3238, 0.2119], ["Sb", "2a", 0.6414, 0, 0.7458], ["Sb", "2a", 0.8776, 0, 0.2324], ["Sb", "4b", 0.3076, 0.1561, 0.0734], ["Sb", "4b", 0.286, 0.2373, 0.564]], "relaxed_in": "r²SCAN+rVV10", "before_relaxation": {"source": "a calculated one from the Alexandria database", "space_group": "Cm", "cell": {"a": 7.621, "b": 14.185, "c": 8.605, "beta": 114.48}, "sites": [["Mg", "2a", 0, 0, 0], ["Mg", "2a", 0.4331, 0, 0.9766], ["Mg", "4b", 0.0706, 0.1023, 0.6626], ["Mg", "4b", 0.0733, 0.3843, 0.4209], ["Mg", "4b", 0.2489, 0.3059, 0.8313], ["Mg", "4b", 0.4953, 0.3235, 0.263], ["Sb", "2a", 0.62, 0, 0.7368], ["Sb", "2a", 0.8163, 0, 0.2741], ["Sb", "4b", 0.251, 0.1632, 0.0753], ["Sb", "4b", 0.329, 0.2208, 0.5666]]}}, "values": {"formation_energy_eV_per_atom": -0.348, "energy_above_hull_meV_per_atom": 113, "cohesive_energy_eV_per_atom": 2.53, "band_gap_eV": 0.71, "gap_is_direct": false, "least_direct_gap_eV": 0.95, "density_g_per_cm3": 3.67, "volume_Å3_per_atom": 27.5, "magnetic_order": "none", "formation_energy_with_spin_orbit_eV_per_atom": -0.348, "band_gap_with_spin_orbit_eV": 0.68, "least_direct_gap_with_spin_orbit_eV": 0.93, "dimensions_of_bonding": 3, "is_polar": true, "nearest_neighbours_Å": {"Mg–Sb": 2.81, "Mg–Mg": 2.84}, "neighbours": {"Mg1": "3 Sb (1 at 2.94 and 2 at 2.99 Å) and 3 Mg (2 at 3.09 and 1 at 3.42 Å)", "Mg2": "4 Sb (1 at 2.84, 2 at 2.89 and 1 at 2.95 Å) and 1 Mg at 3.42 Å", "Mg3": "4 Mg at 2.84 to 3.33 Å and 3 Sb (2 at 2.87 and 1 at 2.90 Å)", "Mg4 and Mg6": "4 Sb at 2.83 to 2.98 Å and 4 Mg at 3.17 to 3.58 Å", "Mg5": "4 Sb at 2.81 to 2.92 Å and 3 Mg (1 at 3.17, 1 at 3.30 and 1 at 3.58 Å)", "Sb1": "6 Mg at 2.85 to 2.98 Å", "Sb2": "5 Mg (1 at 2.84, 2 at 2.85 and 2 at 2.90 Å)", "Sb3": "6 Mg at 2.81 to 2.99 Å", "Sb4": "7 Mg at 2.83 to 2.94 Å"}, "shortest_distances_of_other_pairs_Å": {"Sb–Sb": 3.83}, "lowest_mixture_of_other_formulas": [{"formula": "Mg3Sb2", "space_group": "Ia-3", "share_of_atoms": 0.938, "formation_energy_eV_per_atom": -0.492, "structure_is_from": "the Materials Project"}, {"formula": "Mg", "share_of_atoms": 0.062}], "energy_above_that_mixture_meV_per_atom": 113}, "notes_on_the_results": {"notes": ["DFT reaches this structure both by itself and after a learned potential has taken the relaxation's first steps. No distortion of lower symmetry was looked for, except any that an order of spins or orbitals brings, so the crystal may be unstable against one.", "The crystal's relaxation moved far from the starting structure.", "Another structure of this formula, one built by analogy with a form of Ca₅Sb₃, in space group Pnma, lies 52 meV per atom below the crystal. That structure has a formation energy of −0.400 eV per atom and 23.6 Å³ per atom, and is listed with 32 atoms in its primitive cell. On its own mesh of k-points, that structure's gap is zero in r²SCAN+rVV10.", "The Mg₃Sb₂ in the mixture lies 7 meV per atom below its usual form, which is in space group P-3m1 (COD 1539534).", "No moments survive from a start with parallel spins.", "The band gap is indirect, from a point near k = (0.57, 0, 0.11) to a point near k = (0, 0.71, 0.5). The least direct gap lies at a point near k = (0.57, 0.29, −0.06). Here k is in the reciprocal axes of the conventional cell."], "on_the_method": {"known_error": "On compounds with a large volume per atom in our tests, it missed measured formation enthalpies by 0.06 eV per atom and volumes by 1.7% on average. Its competing phases and elements may have used any of our builds. Put on one zero, their energies agreed within 0.13 meV per atom in nine of ten, but about one magnetic run in fifty ended in another state."}}, "run_times": {"relaxation_and_ground_state": ["The learned potential PET-MAD, first guess at the structure, which DFT may not use (16 atoms): 18 s on 4 vCPUs (AMD EPYC).", "r²SCAN+rVV10 single point, 3 runs (16 atoms): from 19 s (3×3×3 k-mesh, spin-polarised) to 23 s (96 k-points) on 16 vCPUs (Intel Xeon), summing to 61 s.", "r²SCAN+rVV10 single point (16 atoms, 36 k-points): 30 s on 4 vCPUs (Intel Xeon).", "r²SCAN+rVV10 relaxation, 3 runs (16 atoms): from 23 s (48 k-points, 6 steps) to 62 s (48 k-points, 11 steps) on 16 vCPUs (Intel Xeon), summing to 2.1 min.", "r²SCAN+rVV10 single point with band energies, 3 runs (16 atoms, 63 k-points): from 20 s (bands at 17 k-points) to 38 s (bands at 120 k-points) on 16 vCPUs (Intel Xeon), summing to 85 s.", "r²SCAN+rVV10+SOC single point with band energies (16 atoms, 36 k-points, bands at 13 k-points): 45 s on 16 vCPUs (Intel Xeon).", "Together these used 87 vCPU-minutes."]}}